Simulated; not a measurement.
{"formula": "CePtGa3", "space_group": "I4mm", "property": "altermagnetism and spin splitting", "method": {"name": "r²SCAN", "program": "dft", "known_error": "Its classing of a given order agreed with a second analysis for all 137 antiferromagnets in our tests, so it is as sure as the calculated order and structure."}, "notes": ["In the calculated order, spins are opposed in half of the Ce–Ce pairs at 4.32 Å and in half at 6.07 Å. The real crystal's pattern can be another.", "The values leave out spin–orbit coupling.", "The remaining notes are on the crystal's structure and ground state.", "r²SCAN leaves the 4f electron of trivalent Ce at the Fermi level, which can make an insulator a metal. A partly filled 4f shell has several states in r²SCAN, and a calculation can end in one that is up to 0.1 eV per atom above the lowest.", "r²SCAN can give a metal moments that are too large, or that the real one lacks, and can choose the wrong order."], "caution": "The crystal's structure or ground state is in some doubt; see the notes after the results.", "values": {"is_altermagnet": false, "largest_spin_moment_within_a_sphere_μB": 0.95}, "structure": {"cell": {"a": 4.323, "c": 10.498}, "sites": [["Ce", "2a", 0, 0, 0], ["Pt", "2a", 0, 0, 0.3575], ["Ga", "2a", 0, 0, 0.5901], ["Ga", "4b", 0, 0.5, 0.2391]], "relaxed_in": "r²SCAN", "starting_structure": "a calculated one from the Open Quantum Materials Database"}, "ground_state": {"method": "r²SCAN", "program": "dft", "energy_above_hull_meV_per_atom": 6, "magnetic_order": "antiferromagnetic", "kind_of_order_is_decided_in_this_method": false}, "notes_on_the_results": {"notes": ["It isn't an altermagnet, since a translation takes one spin's atoms to the other's, which makes the two spins' bands the same at every k-point. None of the orders that were searched is one.", "The remaining notes are on the crystal's structure and ground state.", "The crystal lies 6 meV per atom above another structure of this formula, one built by analogy in space group Cmcm.", "The magnetic order is undecided, since the lowest states are too close to rank with confidence."]}}